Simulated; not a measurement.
{"formula": "RbLiSiAs2", "space_group": "C2/m", "property": "spin–orbit splittings at the band edges", "method": {"name": "r²SCAN with spin–orbit coupling", "program": "dft", "known_error": "In our tests on 11 semiconductors with no atom heavier than tellurium, r²SCAN's split-off energies were typically 5% under the measured ones (in Carrier and Wei, arXiv:cond-mat/0403409), while its gaps are usually too narrow, and its spin splittings have had only one test against measurement (Sakano et al., arXiv:1205.3005)."}, "notes": ["The bands, and so the gap, were made self-consistent with spin–orbit coupling, with no atom moved.", "The crystal has an inversion, which with time reversal keeps every level twofold, so no band's spins are split.", "Coordinates of k are in the reciprocal axes of the conventional cell."], "caution": "The crystal's structure or ground state is in some doubt; see the notes after the results.", "values": {"r²SCAN_gap_without_the_coupling_eV": 0.26, "r²SCAN_gap_with_the_coupling_eV": 0.26, "valence_top_at": "zone-boundary point k = (1, 0, −0.5)", "conduction_bottom_at": "Γ", "valence_spin_splitting_meV": 0, "valence_spin_splitting_coefficient_α_eV_Å": 0, "conduction_spin_splitting_meV": 0, "conduction_spin_splitting_coefficient_α_eV_Å": 0}, "structure": {"cell": {"a": 13.378, "b": 3.913, "c": 10.514, "beta": 119.43}, "sites": [["Rb", "4i", 0.1745, 0, 0.1352], ["Li", "4i", 0.346, 0, 0.5733], ["Si", "4i", 0.0241, 0, 0.6619], ["As", "4i", 0.1494, 0, 0.5658], ["As", "4i", 0.4591, 0, 0.1892]], "relaxed_in": "r²SCAN+rVV10", "starting_structure": "a calculated one from the Alexandria database"}, "ground_state": {"method": "r²SCAN+rVV10", "program": "dft", "energy_above_hull_meV_per_atom": 16, "magnetic_order": "none"}, "notes_on_the_results": {"notes": ["Without the coupling, neither edge is a threefold level that lies clear of the other bands, so no split-off energy is given.", "The remaining notes are on the crystal's structure and ground state.", "In r²SCAN+rVV10, a gap as narrow as this crystal's is often half the real one, or less."]}, "run_times": {"this_property": ["r²SCAN single point, 2 runs (10 atoms): 8 s (48 k-points) and 16 s (180 k-points) on 4 vCPUs (Intel Xeon).", "r²SCAN single point with band energies (10 atoms, 108 k-points, bands at 158 k-points): 6 s on 16 vCPUs (AMD EPYC).", "r²SCAN single point with band energies, 3 runs (10 atoms, 108 k-points): from 10 s (bands at 6 k-points) to 13 s (bands at 28 k-points) on 4 vCPUs (Intel Xeon), summing to 35 s.", "r²SCAN+SOC single point with band energies (10 atoms, 81 k-points, with a search for the band edges over many further k-points): 15 s on 16 vCPUs (Intel Xeon).", "Together these used 9.5 vCPU-minutes."]}}